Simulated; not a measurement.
{"material": "Fm-3m BaF₂(110) on P4/mmm TiAl(001)", "what": "A dielectric film's permittivity, and the inverse capacitance of its ideal interface, calculated in r²SCAN+rVV10", "check_against_measurements": "The interface capacitance from this method failed its check against measurements, so it is only an ideal, abrupt interface's and shouldn't be taken for a real device's. On six measured capacitors it did worse than guessing, being about 60 m²/F too low for two of amorphous Al₂O₃, for which sapphire stood in, and from 7 too low to 9 too high for the others. The permittivities were far better than guessing, but also missed the bars that were set beforehand: the static one through a few crystals with soft modes, and the electronic one narrowly.", "cell": {"method": "Both lattices are from r²SCAN+rVV10 in VASP, and the electrode is strained to fit the film. This is the pair's smallest fit, whose faces needn't be those that would grow. The learned potential PET-MAD, with D3's dispersion, relaxed 32 placings and chose the endings and how the two lie. r²SCAN+rVV10 in our DFT code then relaxed the stack to 0.01 eV/Å, within any symmetry that it nearly had, and with the electrode's last 3 Å held where that potential left it. The DFT runs have no spin. It wasn't searched for unstable modes, and nothing tests whether the two would react.", "film": {"bulk_lattice_lengths_A": [6.155, 6.155, 6.155], "atoms": 90, "thickness_between_outer_atoms_A": 19.9, "plane_at_the_interface_before_relaxing": "3 Ba and 6 F"}, "electrode": {"bulk_lattice_lengths_A": [2.806, 2.806, 4.061], "atoms": 60, "thickness_between_outer_atoms_A": 10.2, "plane_at_the_interface_before_relaxing": "10 Ti", "strain_in_the_plane": "+4.0% and −1.9%"}, "shortest_distance_across": "1.99 Å, from the electrode's Ti to the film's F"}, "definitions": "The permittivity is along the film's normal. For a film of thickness t, 1/C per area is t/(ε ε₀) plus this one interface's inverse capacitance, and a capacitor's other interface adds its own. t counts from where the film would begin if all its atoms had the density of its middle, and each Å by which that plane is moved into the film adds 11.29/ε m²/F. A negative value only means that the film acts thinner than t. The added oxide thickness is the same quantity in Å of SiO₂. The electrode's imperfect screening is included. A small part of that, the Fermi level's rise within its bands, was worked out from its levels outside the program. Here t counts from 1.15 Å above the electrode's highest atom. Our DFT code's own output counts t from the input's dielectric_boundary, midway between the two sides, and lacks that small part, so it prints another value.", "with_relaxed_ions": {"method": "r²SCAN+rVV10, on 4×2 k-points with 0.15 eV of Gaussian smearing. A charged sheet over the film draws in 3×10¹² holes per cm², and the values come from a straight line through the potential's change in the film. The ions relax in its field, at 0 K, with the film free along its normal and in shear but clamped in its plane. Constant forces cancel those that the first relaxation left. Electrons were tried first, with frozen ions, and gave no value.", "program": "Our DFT code (PAW, 500 eV)", "known_error": "The permittivity was a median of 4% from measurements at room temperature, on 39 crystals, but four of the five measured above 30 came out 18 to 110% too high. The inverse capacitance failed its check, and in trials on about 40 stacks a thicker film, a tighter relaxation or an electrode's finer k-mesh moved it by up to 0.8 m²/F, but for one that then fell into another structure.", "warnings": ["Some of these results are doubtful; see the notes after them."], "errors_from_the_lines_bend_and_any_leak_alone": {"permittivity": 0.1, "inverse_capacitance_m2_per_F": 0.3}, "static_permittivity": 7.54, "inverse_interface_capacitance_m2_per_F": -2.6, "added_oxide_thickness_A": -0.9, "notes_on_the_results": {"warnings": ["The gate stack's results may be inaccurate because the permittivity varies by 1.8% near the middle of the film. Use a thicker film of one material.", "Relaxing the ions changes the inverse capacitance by 6 m²/F. So large a step can come from a soft shift of the whole film, which depends on this cell's own bonding."]}}, "with_frozen_ions": {"method": "r²SCAN+rVV10, on 4×2 k-points with 0.15 eV of Gaussian smearing. A charged sheet over the film draws in 3×10¹² holes per cm², and the values come from a straight line through the potential's change in the film. The ions are frozen. Electrons were tried first, with frozen ions, and gave no value.", "program": "Our DFT code (PAW, 500 eV)", "known_error": "The permittivity was 5% too high on average, against 36 measured crystals. This inverse capacitance wasn't compared with measurements. A k-mesh twice as fine moved it by up to 0.3 m²/F on ten electrodes. VASP repeated it within 0.5 on five of the six stacks that had a value in both codes.", "warnings": ["Some of these results are doubtful; see the notes after them."], "errors_from_the_lines_bend_and_any_leak_alone": {"permittivity": 0.03, "inverse_capacitance_m2_per_F": 0.6}, "electronic_permittivity": 2.34, "inverse_interface_capacitance_m2_per_F": -8.2, "added_oxide_thickness_A": -2.8, "notes_on_the_results": {"warnings": ["The gate stack's results may be inaccurate because the permittivity varies by 1.1% near the middle of the film. Use a thicker film of one material."]}}, "bulk_crystal": {"method": "The dielectric response of the film's bulk crystal in r²SCAN+rVV10, along the film's normal, at 0 K and in a fixed cell", "program": "our DFT code", "known_error": "Against measurements, the electronic value was 5% too high on average (41 crystals). The static one was a median of 5% off (43), but up to 60% too high where a mode is soft, and over three times too high in rutile.", "pressure_at_this_lattice_GPa": 0.2, "static_permittivity": 7.33, "electronic_permittivity": 2.3}, "structure": {"about": "As relaxed above. The first 90 atoms are the film's.", "cell_in_the_plane_A": [[0.0, 6.155], [-13.057, 0.0]], "symbols": "Ba F F Ba F F Ba F F Ba F F Ba F F Ba F F Ba F F Ba F F Ba F F Ba F F Ba F F Ba F F Ba F F Ba F F Ba F F Ba F F Ba F F Ba F F Ba F F Ba F F Ba F F Ba F F Ba F F Ba F F Ba F F Ba F F Ba F F Ba F F Ba F F Ba F F Al Ti Al Ti Al Ti Al Ti Al Ti Al Ti Al Ti Al Ti Al Ti Al Ti Al Ti Al Ti Al Ti Al Ti Al Ti Al Ti Al Ti Al Ti Al Ti Al Ti Al Ti Al Ti Al Ti Al Ti Al Ti Al Ti Al Ti Al Ti Al Ti Al Ti", "positions_A": "-6.44 3.04 37.89; -8.61 4.48 37.96; -8.61 1.60 37.96; -8.61 -0.04 35.91; -6.44 1.52 35.83; -6.44 4.57 35.83; -6.44 3.04 33.64; -8.61 4.58 33.67; -8.61 1.50 33.67; -8.61 -0.04 31.49; -6.44 1.50 31.47; -6.44 4.58 31.47; -6.44 3.04 29.29; -8.61 4.58 29.30; -8.61 1.50 29.30; -8.61 -0.04 27.12; -6.44 1.50 27.11; -6.44 4.57 27.10; -6.43 3.03 24.91; -8.61 4.57 24.94; -8.61 1.49 24.93; -8.60 6.09 22.77; -6.44 1.49 22.71; -6.41 4.54 22.70; -6.35 2.96 20.47; -8.60 4.38 20.71; -8.60 1.43 20.56; -8.22 5.83 18.61; -6.46 1.44 18.14; -5.88 4.29 18.18; -2.09 3.04 37.89; -4.26 4.48 37.96; -4.26 1.60 37.96; -4.26 -0.04 35.91; -2.09 1.52 35.83; -2.09 4.57 35.83; -2.09 3.04 33.64; -4.26 4.58 33.67; -4.26 1.50 33.67; -4.26 -0.04 31.49; -2.09 1.50 31.47; -2.09 4.58 31.47; -2.09 3.04 29.29; -4.26 4.58 29.30; -4.26 1.50 29.30; -4.26 -0.04 27.13; -2.08 1.50 27.11; -2.08 4.58 27.12; -2.09 3.04 24.92; -4.26 4.57 24.95; -4.26 1.50 24.95; -4.25 -0.04 22.79; -2.09 1.53 22.74; -2.10 4.58 22.73; -2.12 3.16 20.45; -4.25 4.64 20.60; -4.20 1.53 20.68; -4.12 0.10 18.45; -3.40 2.65 18.12; -1.84 4.87 18.17; -10.79 3.04 37.89; -12.97 4.48 37.96; -12.97 1.60 37.96; 0.09 -0.04 35.91; -10.79 1.52 35.83; -10.79 4.57 35.83; -10.79 3.04 33.64; 0.09 4.58 33.68; -12.97 1.50 33.68; 0.09 -0.04 31.50; -10.79 1.50 31.47; -10.79 4.58 31.47; -10.79 3.04 29.29; 0.09 4.58 29.31; 0.09 1.50 29.31; 0.09 -0.04 27.15; -10.78 1.50 27.11; -10.78 4.57 27.11; -10.78 3.04 24.92; 0.10 4.58 24.97; 0.10 1.52 24.98; 0.08 -0.02 22.85; -10.77 1.49 22.71; -10.78 4.55 22.71; -10.78 3.00 20.52; -12.96 4.55 20.78; 0.05 1.65 20.76; -12.87 0.05 18.80; -10.54 0.60 18.10; -11.92 3.83 18.16; -6.19 5.77 6.00; -5.54 3.93 7.89; -6.19 5.77 9.93; -5.51 3.91 11.88; -6.18 5.77 13.91; -5.70 4.06 16.15; -8.80 0.85 6.00; -8.15 5.16 7.89; -8.81 0.85 9.94; -8.16 5.16 11.97; -8.81 0.90 13.89; -8.21 5.16 15.57; -7.50 3.31 6.00; -6.84 1.46 7.89; -7.51 3.32 9.93; -6.82 1.47 11.89; -7.40 3.27 13.91; -6.78 1.44 16.03; -12.72 5.77 6.00; -12.07 3.93 7.89; -12.73 5.78 9.94; -12.09 3.93 11.91; -12.70 5.71 14.01; -11.99 3.85 16.16; -11.41 2.08 6.00; -10.76 0.23 7.89; -11.42 2.08 9.93; -10.79 0.24 11.93; -11.42 2.10 14.00; -10.69 0.31 16.03; -10.11 4.54 6.00; -9.45 2.69 7.89; -10.11 4.54 9.94; -9.47 2.71 11.96; -10.23 4.57 13.94; -9.35 2.76 15.75; -2.27 0.85 6.00; -1.62 5.16 7.89; -2.27 0.84 9.94; -1.60 5.13 11.95; -2.26 0.85 13.94; -1.66 5.12 16.05; -0.97 3.31 6.00; -0.31 1.46 7.89; -0.97 3.30 9.94; -0.32 1.46 12.00; -0.98 3.33 14.01; -0.39 1.42 15.74; -4.89 2.08 6.00; -4.23 0.23 7.89; -4.87 2.06 9.93; -4.21 0.23 11.98; -4.91 2.15 13.97; -4.20 0.21 15.61; -3.58 4.54 6.00; -2.93 2.69 7.89; -3.57 4.55 9.93; -2.93 2.70 11.92; -3.56 4.46 13.96; -3.00 2.67 16.17"}, "run_times": ["structure search with the learned potential PET-MAD and D3 (150 atoms): 200 s on 16 vCPUs (AMD EPYC).", "r²SCAN+rVV10 relaxation of the stack in our DFT code (150 atoms): 467 s on 32 vCPUs (AMD EPYC).", "r²SCAN+rVV10 gating of the stack with frozen ions in our DFT code, 2 runs (150 atoms): 822 to 1,221 s each on 16 vCPUs (AMD EPYC).", "r²SCAN+rVV10 gating of the stack with relaxed ions in our DFT code (150 atoms): 1,869 s on 32 vCPUs (AMD EPYC).", "r²SCAN+rVV10 dielectric response of the bulk crystal in our DFT code (3 atoms): 16 s on 16 vCPUs (AMD EPYC)."]}